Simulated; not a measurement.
{"formula": "Ge3N4", "space_group": "Fd-3m", "property": "the elastic constants, and the bulk, shear and Young's moduli", "method": {"name": "small strains, starting from the crystal as relaxed in vdW-DF3-opt2", "program": "VASP 6.6.1", "run_in": "vdW-DF3-opt2", "as_run": ["VASP strained the relaxed crystal, in vdW-DF3-opt2."], "in_general": "The cell is strained slightly along each independent direction, its atoms are relaxed, and the elastic constants are read from the stresses, in the ground state's own method and magnetic order. The moduli are Hill's means for a dense polycrystal at 0 K. They say how a perfect crystal gives at first, and nothing of when it yields or breaks. Our DFT code, VASP or ABINIT gives the forces and stresses, and our own scripts fit the constants to them. Outside our DFT code they also relax the atoms, and they correct VASP's stress for its cutoff."}, "notes": ["VASP strained the relaxed crystal, in vdW-DF3-opt2."], "structure": {"origin_choice": 2, "cell": {"a": 8.268}, "sites": [["Ge", "8a", 0.125, 0.125, 0.125], ["Ge", "16d", 0.5, 0.5, 0.5], ["N", "32e", 0.2582, 0.2582, 0.2582]], "relaxed_in": "vdW-DF3-opt2", "starting_structure": "a calculated one from the Materials Project"}, "values": {"bulk_modulus_in_GPa": 221, "shear_modulus_in_GPa": 163, "Young's_modulus_in_GPa": 393}, "notes_on_the_results": {"notes": ["Elastic constants in GPa (atoms relaxed under strains of about 1%): C₁₁ = 361, C₁₂ = 151, C₄₄ = 219.", "A polycrystal, by Hill's mean: bulk modulus 221 GPa, shear modulus 163 GPa, Young's modulus 393 GPa, Poisson's ratio 0.20."]}, "run_times": {"this_calculation": ["The learned potential PET-OMat, finite-difference Hessian to precondition DFT's relaxation, 2 runs (14 atoms): 9 to 10 s each on 4 vCPUs (AMD EPYC).", "VASP, vdW-DF3-opt2 relaxation in a fixed cell for the elastic constants, 2 runs (14 atoms, 5×5×5 k-mesh): 3.1 min (2 steps) and 3.7 min (3 steps) on 16 vCPUs (AMD EPYC).", "Together these used 1.8 vCPU-hours."]}}